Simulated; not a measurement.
{"formula": "NaAlBr4", "space_group": "Pnma", "property": "relaxed structure and formation energy", "method": {"name": "r²SCAN+rVV10", "program": "dft"}, "notes": ["A learned potential took the relaxation's first steps, and DFT finished it. No distortion of lower symmetry was looked for, except any that an order of spins or orbitals brings, so the crystal may be unstable against one.", "The hull is built from a list of measured and predicted phases of these elements, in the same method. Most of those were relaxed by a learned potential and then loosely by DFT, which in a few left the potential's cell as it was.", "A label such as Br1 counts that element's sites, in the structure's order.", "The formation energy is relative to bcc Na, fcc Al and solid Br₂.", "The gap of a halide in r²SCAN+rVV10 is typically 25 to 35% too narrow, by our tests."], "structure": {"cell": {"a": 13.685, "b": 7.378, "c": 7.338}, "sites": [["Na", "4c", 0.1535, 0.25, 0.0488], ["Al", "4c", 0.3993, 0.25, 0.298], ["Br", "4c", 0.0361, 0.25, 0.3818], ["Br", "4c", 0.4466, 0.25, 0.6007], ["Br", "8d", 0.1991, 0.5014, 0.7348]], "relaxed_in": "r²SCAN+rVV10", "before_relaxation": {"source": "a calculated one from the Materials Project", "space_group": "Pnma", "cell": {"a": 13.81, "b": 7.522, "c": 7.524}, "sites": [["Na", "4c", 0.1542, 0.25, 0.0478], ["Al", "4c", 0.3994, 0.25, 0.2995], ["Br", "4c", 0.0355, 0.25, 0.3744], ["Br", "4c", 0.4465, 0.25, 0.5939], ["Br", "8d", 0.198, 0.5058, 0.7391]]}}, "values": {"formation_energy_eV_per_atom": -1.466, "energy_above_hull_meV_per_atom": 0, "cohesive_energy_eV_per_atom": 3.27, "band_gap_eV": 4.89, "gap_is_direct": true, "least_direct_gap_eV": 4.89, "density_g_per_cm3": 3.31, "volume_Å3_per_atom": 30.87, "magnetic_order": "none", "dimensions_of_bonding": 3, "is_polar": false, "nearest_neighbours_Å": {"Al–Br": 2.29, "Na–Br": 2.92}, "neighbours": {"Na": "6 Br at 2.92 to 3.05 Å [NaBr₆ trigonal prism]", "Al": "4 Br (1 at 2.29, 1 at 2.31 and 2 at 2.32 Å) [AlBr₄ tetrahedron, angles 104 to 111°]", "Br1": "1 Al at 2.29 Å and 1 Na at 2.92 Å", "Br2": "1 Al at 2.31 Å and 1 Na at 3.04 Å", "Br3": "1 Al at 2.32 Å and 2 Na at 3.02 and 3.05 Å"}, "shortest_distances_of_other_pairs_Å": {"Na–Al": 3.66}, "lowest_mixture_of_other_formulas": [{"formula": "AlBr3", "space_group": "C2/m", "share_of_atoms": 0.667, "formation_energy_eV_per_atom": -1.246, "structure_is_by_analogy": true}, {"formula": "NaBr", "space_group": "Fm-3m", "share_of_atoms": 0.333, "formation_energy_eV_per_atom": -1.8, "structure_is_from": "the Materials Project"}], "energy_above_that_mixture_meV_per_atom": -35}, "notes_on_the_results": {"notes": ["Through its 6 Br, Na shares edges with 2 Al, and corners with 4 Na (Na–Br–Na 148°) and 2 Al. Through its 4 Br, Al shares edges with 2 Na, and corners with 2 Na.", "The AlBr₃ in the mixture lies 26 meV per atom below a measured form, which is in space group P2_1/c (COD 1557154).", "Another structure of this formula, one built by analogy with a form of NaInBr₄, in space group P2_12_12_1, lies 3 meV per atom above the crystal, which counts as a tie, and its volume is about 3% smaller.", "No moments survive from a start with parallel spins.", "The band gap is direct, at Γ."], "on_the_method": {"known_error": "On compounds with a large volume per atom in our tests, it missed measured formation enthalpies by 0.06 eV per atom and volumes by 1.7% on average. Its competing phases and elements may have used any of our builds. Put on one zero, their energies agreed within 0.13 meV per atom in nine of ten, but about one magnetic run in fifty ended in another state."}}, "run_times": {"relaxation_and_ground_state": ["The learned potential PET-MAD, first guess at the structure, which DFT may not use (24 atoms): 10 s on 4 vCPUs (AMD EPYC).", "r²SCAN+rVV10 single point, 2 runs (24 atoms): 16 s (75 k-points) and 18 s (18 k-points, spin-polarised) on 16 vCPUs (Intel Xeon).", "r²SCAN+rVV10 relaxation (24 atoms, 18 k-points, 5 steps): 14 s on 16 vCPUs (Intel Xeon).", "r²SCAN+rVV10 single point with band energies, 2 runs (24 atoms, 18 k-points): 8 s (bands at 4 k-points) and 12 s (bands at 22 k-points) on 16 vCPUs (Intel Xeon).", "Together these used 19 vCPU-minutes."]}}